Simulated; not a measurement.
{"material": "amorphous Si₄₇Hf₃₂Y₂₁ oxide", "nominal_atomic_percent": {"Hf": 11.05, "O": 65.46, "Si": 16.23, "Y": 7.25}, "how_its_cells_were_made": "The learned potential PET-MAD-S 1.6 cooled 6 melts of about 100 atoms (starting temperature 4300 to 4500 K) at 94 to 99 K/ps, with its pressure corrected to DFT's, to 45% of their starting temperature, and then to 300 K in a few ps. VASP, in r²SCAN+rVV10 without spin, then relaxed each glass's atoms and volume at 0 K. Springs kept the hot anions from pairing. So fast a quench leaves more disorder than a real glass has, and the composition may really crystallise or unmix.", "cell": "Number 4 of 6. One cell's values scatter about the glass's.", "atoms_in_the_cell": {"Hf": 11, "O": 63, "Si": 16, "Y": 6}, "structure": {"method": "A learned potential's quench, last relaxed in r²SCAN+rVV10 by our DFT code.", "cubic_cell_side_angstrom": 10.95, "positions_angstrom": {"Hf": [[8.32, 4.85, 2.55], [10.62, 5.7, 4.64], [9.38, 8.08, 2.79], [2.09, 10.66, 6.21], [1.38, 5.04, 1.63], [6.58, 6.11, 4.94], [2.07, 2.87, 5.32], [2.36, 6.48, 6.96], [1.84, 8.31, 0.72], [4.71, 2.25, 9.36], [1.98, 8.09, 4.16]], "O": [[7.79, 9.84, 7.91], [2.92, 2.46, 9.91], [2.63, 1.05, 4.37], [7.98, 0.99, 3.33], [4.9, 3.46, 7.89], [1.67, 10.38, 8.14], [2.71, 4.39, 6.75], [4.66, 2.21, 2.72], [6.48, 4.84, 3.52], [5.78, 7.4, 3.45], [2.61, 6.65, 2.48], [6.53, 1.08, 6.32], [3.48, 4.25, 1.36], [10.36, 1.99, 3.87], [9.13, 1.93, 6.14], [4.19, 2.96, 5.44], [7.65, 4.97, 9.34], [10.69, 4.97, 2.77], [6.9, 5.06, 1.06], [4.09, 10.88, 6.34], [7.96, 10.81, 10.48], [10.2, 0.6, 1.82], [2.16, 3.48, 3.29], [9.43, 7.46, 8.5], [3.8, 6.58, 8.33], [4.99, 8.63, 9.34], [8.96, 6.55, 1.61], [5.9, 3.28, 10.46], [0.91, 6.28, 8.26], [4.99, 0.2, 9.36], [6.13, 10.17, 3.85], [4.96, 5.47, 5.97], [8.64, 9.45, 4.4], [7.9, 9.62, 2.0], [6.18, 8.39, 5.77], [0.22, 3.81, 5.53], [2.03, 9.28, 2.41], [3.88, 9.0, 4.25], [8.0, 1.44, 8.47], [0.91, 0.83, 10.36], [2.39, 8.32, 6.24], [10.59, 8.7, 1.42], [3.58, 7.24, 0.11], [0.92, 3.48, 0.39], [7.4, 3.57, 7.07], [0.03, 7.52, 3.75], [10.08, 10.68, 8.81], [5.74, 9.84, 0.6], [7.53, 6.18, 6.85], [8.79, 3.03, 1.92], [8.93, 4.15, 4.59], [0.85, 6.48, 0.39], [8.52, 6.61, 4.22], [0.67, 9.04, 10.13], [9.64, 4.9, 7.75], [5.45, 5.96, 10.25], [3.13, 9.84, 10.9], [7.79, 8.22, 10.76], [1.66, 6.11, 5.04], [1.35, 1.54, 6.51], [10.29, 6.97, 6.26], [2.43, 1.68, 1.41], [0.98, 9.88, 4.71]], "Si": [[5.41, 8.73, 4.32], [10.36, 6.37, 7.77], [8.01, 4.9, 7.76], [7.35, 9.59, 0.42], [1.68, 2.13, 10.93], [8.51, 10.91, 8.95], [9.85, 2.93, 5.11], [7.71, 10.38, 3.46], [7.72, 1.97, 6.95], [6.54, 4.76, 10.49], [3.3, 2.86, 2.25], [4.42, 7.08, 9.68], [0.67, 10.49, 9.37], [4.31, 4.12, 6.55], [4.61, 9.9, 10.39], [9.33, 1.68, 2.57]], "Y": [[1.13, 0.22, 2.89], [4.71, 6.02, 1.8], [9.86, 7.48, 10.68], [5.61, 10.03, 7.43], [4.88, 1.12, 4.55], [8.53, 8.28, 6.5]]}}, "density": {"method": "The volume that VASP's r²SCAN+rVV10 gave after the learned potential's quench.", "known_error": "It was 4% from the measured density (root mean square) in 45 oxide glasses and dense films.", "g_per_cm3": 5.0}, "thermal_conductivity": {"method": "Calculated by the harmonic theory of Allen and Feldman, in r²SCAN+rVV10 without spin, by our plane-wave PAW DFT code. That relaxed the cell's atoms again at its volume, to 0.003 eV/Å, and found its force constants by perturbation theory, at 500 eV and Γ. They were interpolated to 4×4×4 wavevectors, with the long-ranged forces of the Born charges. A mode's diffusivity sums its couplings to the others by the heat flux, and we gave that sum's delta function a Gaussian's standard deviation of 1.3 meV, which is four spacings of the lower half of the modes. The modes have Bose–Einstein statistics, and the structure is frozen at every temperature. Anharmonicity, the long free paths of sound waves, any electrons' heat and a film's interfaces are left out.", "known_error": "It usually reads low, and it failed its check on films. For about 55 bulk oxide glasses at room temperature, it gave a median 0.8 of the measured value, and 0.65 to 1.1 for eight in ten. About a quarter of those were measured as diffusivities, which we multiplied by our own heat capacities. For 19 oxide and nitride films the median was 0.8 too, but that range was 0.5 to 1.6, and it predicted the changes between one laboratory's films no better than assuming none. In–Zn and In–Ga–Zn oxides read 0.45 to 0.75, and no oxide of Hf or Zr could be checked. Other temperatures are nearly unchecked, and the cold values can be much lower still, as Si₃N₄'s was at 100 K.", "at_300_k_w_per_m_k": 0.662, "along_x_y_and_z_at_300_k_w_per_m_k": [0.644, 0.65, 0.691], "by_temperature_w_per_m_k": {"100 K": 0.356, "150 K": 0.475, "200 K": 0.559, "250 K": 0.618, "300 K": 0.662, "400 K": 0.72, "500 K": 0.755, "600 K": 0.777}}, "dielectric_response": {"method": "Perturbation theory in r²SCAN+rVV10 by our DFT code, on a shifted 2×2×2 mesh, with the ions' part from the harmonic modes at Γ. One soft mode can dominate that part in a cell.", "known_error": "These weren't themselves checked against measurements. In 356 oxide cells both constants were a median 2% above those of a method in VASP, whose static constant erred by about 25% against measured oxides. That one was 1.6 to 1.8 times too high for five of nine films with much La or Zr, and only 0.4 to 0.6 of the four highest measured constants, those of Nb₂O₅, SrTa₂O₆, LaLuO₃ and a bismuth borate.", "electronic_dielectric_constant": 3.06, "static_dielectric_constant": 9.28, "mean_born_charges_e": {"Hf": 4.42, "O": -1.98, "Si": 3.38, "Y": 3.71}}, "run_times": ["r²SCAN+rVV10 relaxation, perturbation theory with a field and Allen–Feldman sums in our DFT code (96 atoms): 627 s on 16 vCPUs (AMD EPYC)."]}